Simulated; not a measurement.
{"material": "amorphous Ti₀.₉Ta₀.₁O₁.₇₆N₀.₂ on 4H-SiC", "family": "amorphous insulators on GaN and silicon carbide", "design": {"channel": "4H-SiC", "host": "Ti", "guest": "Ta", "share": 0.1, "nitrogen": 0.1}, "what": "one periodic stack of amorphous Ti₀.₉Ta₀.₁O₁.₇₆N₀.₂ and 4H-SiC(0001), with two interfaces", "formula": "Ta3Ti30C120H24N7O69Si120", "method": "Quenched from the melt with the learned potential PET-MAD, and partly relaxed in r²SCAN with the channel's inner planes held. The barriers use this stack's line-up, HSE06 edges for the channel, and dielectric-dependent PBE0 edges for the vibrating glass. The channel is two mirrored halves, whose backs are capped with hydrogen and face each other across a gap.", "check_against_measurements": {"summary": "Barriers for holes were compared with 18 photoemission values from three groups, mostly of simple oxides on GaN. A change of insulator within one group's values was 0.63 eV off, against 1.03 eV for predicting no change, but among the metal oxides alone it was hardly better than predicting no change. Barriers for electrons failed the same check (1.6 eV off, no better than no change), and oxynitrides, the interface's own dipole and the other properties are unchecked.", "properties": {"barrier for holes": {"bar": "missed, with an error in a change of 0.63 eV, where 0.5 was allowed and predicting no change gives 1.03", "least_change_taken_as_resolved": "0.65 eV"}}, "failed": {"barrier for electrons": "an error in a change of 1.63 eV, against a bar of 0.50 and 1.60 for predicting no change"}}, "known_limit": "Against 12 measured cases on GaN and SiC, ten of this method's conduction edges were within about 0.8 eV, as often high as low. MgO's was about 3 eV too low, and that of an oxide of Al and Ti 1.5 eV too high. So a change in the barrier for electrons between insulators was no better than predicting none.", "caveats": ["By our own rule, a cell is partly crystallised if its cations' strongest Bragg peak is over half a perfect crystal's. Glassy ones have 0.15 to 0.4 of it, and some lie between.", "The hybrid's gaps of these glasses can miss those of real films by about 2 eV either way. Silica's is 9.9 eV against a measured 8.9 (Afanas'ev and Stesmans, 2000), and MgO's barriers on GaN are 2.3 eV for holes and 0.1 for electrons, against a measured 1.2 and 2.8 (Supardan and colleagues, 2019)."], "quench_ps": 13.8, "partly_crystallised": false, "strongest_bragg_peak_of_the_cations": 0.335, "barriers_ev": {"electrons": -0.561, "holes": 1.442}, "r2scan_gap_at_one_k_point_ev": 1.743, "largest_force_left_ev_angstrom": 0.156, "structure_from_learned_potential": {"lattice_angstrom": [[9.228, 5.328, 0.0], [-9.228, 5.328, 0.0], [0.0, 0.0, 42.88]], "sites_fractional": [["Si", 0.9993, 0.4941, 0.6403], ["Si", 0.1625, 0.8277, 0.6385], ["Si", 0.9997, 0.9947, 0.6382], ["Si", 0.1623, 0.328, 0.6392], ["Si", 0.3302, 0.6656, 0.639], ["Si", 0.3308, 0.1627, 0.6396], ["Si", 0.4948, 0.4947, 0.6384], ["Si", 0.6629, 0.8262, 0.6391], ["Si", 0.4955, 0.9958, 0.6408], ["Si", 0.6604, 0.3248, 0.6409], ["Si", 0.8278, 0.6639, 0.6404], ["Si", 0.8325, 0.1595, 0.6389], ["C", 0.163, 0.6625, 0.6243], ["C", 0.3305, 0.9964, 0.6248], ["C", 0.1657, 0.1632, 0.6243], ["C", 0.329, 0.4977, 0.6246], ["C", 0.4982, 0.8318, 0.6252], ["C", 0.4974, 0.3284, 0.6246], ["C", 0.6622, 0.6608, 0.624], ["C", 0.8316, 0.993, 0.6242], ["C", 0.664, 0.1609, 0.6257], ["C", 0.8298, 0.495, 0.6273], ["C", 0.9968, 0.8276, 0.6243], ["C", 0.9969, 0.3284, 0.6242], ["Si", 0.1659, 0.6658, 0.5804], ["Si", 0.333, 0.9996, 0.5806], ["Si", 0.1667, 0.1663, 0.5804], ["Si", 0.3324, 0.4998, 0.5806], ["Si", 0.4998, 0.8335, 0.5808], ["Si", 0.4997, 0.3324, 0.5806], ["Si", 0.666, 0.6656, 0.5804], ["Si", 0.8331, 0.9988, 0.5804], ["Si", 0.6659, 0.1656, 0.581], ["Si", 0.8324, 0.4989, 0.5816], ["Si", 0.9993, 0.8322, 0.5804], ["Si", 0.9995, 0.3327, 0.5805], ["C", 0.1667, 0.5, 0.5658], ["C", 0.3333, 0.8333, 0.5658], ["C", 0.1667, 1.0, 0.5658], ["C", 0.3333, 0.3333, 0.5658], ["C", 0.5, 0.6667, 0.5658], ["C", 0.5, 0.1667, 0.5658], ["C", 0.6667, 0.5, 0.5658], ["C", 0.8333, 0.8333, 0.5658], ["C", 0.6667, 1.0, 0.5658], ["C", 0.8333, 0.3333, 0.5658], ["C", 0.0, 0.6667, 0.5658], ["C", 0.0, 0.1667, 0.5658], ["Si", 0.1667, 0.5, 0.5216], ["Si", 0.3333, 0.8333, 0.5216], ["Si", 0.1667, 1.0, 0.5216], ["Si", 0.3333, 0.3333, 0.5216], ["Si", 0.5, 0.6667, 0.5216], ["Si", 0.5, 0.1667, 0.5216], ["Si", 0.6667, 0.5, 0.5216], ["Si", 0.8333, 0.8333, 0.5216], ["Si", 0.6667, 1.0, 0.5216], ["Si", 0.8333, 0.3333, 0.5216], ["Si", 0.0, 0.6667, 0.5216], ["Si", 0.0, 0.1667, 0.5216], ["C", 0.1667, 0.6667, 0.5069], ["C", 0.3333, 0.0, 0.5069], ["C", 0.1667, 0.1667, 0.5069], ["C", 0.3333, 0.5, 0.5069], ["C", 0.5, 0.8333, 0.5069], ["C", 0.5, 0.3333, 0.5069], ["C", 0.6667, 0.6667, 0.5069], ["C", 0.8333, 0.0, 0.5069], ["C", 0.6667, 0.1667, 0.5069], ["C", 0.8333, 0.5, 0.5069], ["C", 0.0, 0.8333, 0.5069], ["C", 0.0, 0.3333, 0.5069], ["Si", 0.1667, 0.6667, 0.4629], ["Si", 0.3333, 0.0, 0.4629], ["Si", 0.1667, 0.1667, 0.4629], ["Si", 0.3333, 0.5, 0.4629], ["Si", 0.5, 0.8333, 0.4629], ["Si", 0.5, 0.3333, 0.4629], ["Si", 0.6667, 0.6667, 0.4629], ["Si", 0.8333, 0.0, 0.4629], ["Si", 0.6667, 0.1667, 0.4629], ["Si", 0.8333, 0.5, 0.4629], ["Si", 0.0, 0.8333, 0.4629], ["Si", 0.0, 0.3333, 0.4629], ["C", 1.0, 0.5, 0.4484], ["C", 0.1667, 0.8333, 0.4484], ["C", 0.0, 0.0, 0.4484], ["C", 0.1667, 0.3333, 0.4484], ["C", 0.3333, 0.6667, 0.4484], ["C", 0.3333, 0.1667, 0.4484], ["C", 0.5, 0.5, 0.4484], ["C", 0.6667, 0.8333, 0.4484], ["C", 0.5, 1.0, 0.4484], ["C", 0.6667, 0.3333, 0.4484], ["C", 0.8333, 0.6667, 0.4484], ["C", 0.8333, 0.1667, 0.4484], ["Si", 1.0, 0.5, 0.4042], ["Si", 0.1667, 0.8333, 0.4042], ["Si", 0.0, 0.0, 0.4042], ["Si", 0.1667, 0.3333, 0.4042], ["Si", 0.3333, 0.6667, 0.4042], ["Si", 0.3333, 0.1667, 0.4042], ["Si", 0.5, 0.5, 0.4042], ["Si", 0.6667, 0.8333, 0.4042], ["Si", 0.5, 1.0, 0.4042], ["Si", 0.6667, 0.3333, 0.4042], ["Si", 0.8333, 0.6667, 0.4042], ["Si", 0.8333, 0.1667, 0.4042], ["C", 0.1667, 0.6667, 0.3895], ["C", 0.3333, 0.0, 0.3895], ["C", 0.1667, 0.1667, 0.3895], ["C", 0.3333, 0.5, 0.3895], ["C", 0.5, 0.8333, 0.3895], ["C", 0.5, 0.3333, 0.3895], ["C", 0.6667, 0.6667, 0.3895], ["C", 0.8333, 0.0, 0.3895], ["C", 0.6667, 0.1667, 0.3895], ["C", 0.8333, 0.5, 0.3895], ["C", 0.0, 0.8333, 0.3895], ["C", 0.0, 0.3333, 0.3895], ["H", 0.1667, 0.6667, 0.3646], ["H", 0.3333, 0.0, 0.3646], ["H", 0.1667, 0.1667, 0.3646], ["H", 0.3333, 0.5, 0.3646], ["H", 0.5, 0.8333, 0.3646], ["H", 0.5, 0.3333, 0.3646], ["H", 0.6667, 0.6667, 0.3646], ["H", 0.8333, 0.0, 0.3646], ["H", 0.6667, 0.1667, 0.3646], ["H", 0.8333, 0.5, 0.3646], ["H", 0.0, 0.8333, 0.3646], ["H", 0.0, 0.3333, 0.3646], ["Si", 0.0018, 0.5073, 0.9994], ["Si", 0.1693, 0.836, 0.9998], ["Si", 0.9968, 0.9984, 0.9999], ["Si", 0.1681, 0.336, 0.0007], ["Si", 0.3342, 0.6718, 0.0001], ["Si", 0.3327, 0.1712, 0.998], ["Si", 0.5056, 0.5105, 0.9988], ["Si", 0.6685, 0.8398, 0.0014], ["Si", 0.5024, 0.006, 0.0005], ["Si", 0.6683, 0.3428, 0.9988], ["Si", 0.8367, 0.6735, 0.9987], ["Si", 0.8363, 0.1733, 0.0005], ["C", 0.1688, 0.6702, 0.0149], ["C", 0.3351, 0.0054, 0.0136], ["C", 0.1654, 0.1675, 0.0138], ["C", 0.3356, 0.5042, 0.0139], ["C", 0.5001, 0.8377, 0.0152], ["C", 0.4994, 0.3389, 0.0133], ["C", 0.6707, 0.6733, 0.0148], ["C", 0.8346, 0.006, 0.015], ["C", 0.6692, 0.1741, 0.014], ["C", 0.835, 0.5062, 0.0141], ["C", 0.0027, 0.8362, 0.0146], ["C", 0.0018, 0.3386, 0.0146], ["Si", 0.1669, 0.6671, 0.0587], ["Si", 0.3335, 0.0011, 0.0582], ["Si", 0.1665, 0.1665, 0.0583], ["Si", 0.3339, 0.5007, 0.0584], ["Si", 0.4996, 0.8338, 0.059], ["Si", 0.4998, 0.3344, 0.0579], ["Si", 0.6675, 0.6674, 0.0586], ["Si", 0.8337, 0.0011, 0.0589], ["Si", 0.6673, 0.1683, 0.0585], ["Si", 0.8336, 0.5013, 0.0582], ["Si", 0.0003, 0.8334, 0.0585], ["Si", 0.0001, 0.3342, 0.0587], ["C", 0.1667, 0.5, 0.0733], ["C", 0.3333, 0.8333, 0.0733], ["C", 0.1667, 1.0, 0.0733], ["C", 0.3333, 0.3333, 0.0733], ["C", 0.5, 0.6667, 0.0733], ["C", 0.5, 0.1667, 0.0733], ["C", 0.6667, 0.5, 0.0733], ["C", 0.8333, 0.8333, 0.0733], ["C", 0.6667, 1.0, 0.0733], ["C", 0.8333, 0.3333, 0.0733], ["C", 0.0, 0.6667, 0.0733], ["C", 0.0, 0.1667, 0.0733], ["Si", 0.1667, 0.5, 0.1174], ["Si", 0.3333, 0.8333, 0.1174], ["Si", 0.1667, 1.0, 0.1174], ["Si", 0.3333, 0.3333, 0.1174], ["Si", 0.5, 0.6667, 0.1174], ["Si", 0.5, 0.1667, 0.1174], ["Si", 0.6667, 0.5, 0.1174], ["Si", 0.8333, 0.8333, 0.1174], ["Si", 0.6667, 1.0, 0.1174], ["Si", 0.8333, 0.3333, 0.1174], ["Si", 0.0, 0.6667, 0.1174], ["Si", 0.0, 0.1667, 0.1174], ["C", 0.1667, 0.6667, 0.1321], ["C", 0.3333, 0.0, 0.1321], ["C", 0.1667, 0.1667, 0.1321], ["C", 0.3333, 0.5, 0.1321], ["C", 0.5, 0.8333, 0.1321], ["C", 0.5, 0.3333, 0.1321], ["C", 0.6667, 0.6667, 0.1321], ["C", 0.8333, 0.0, 0.1321], ["C", 0.6667, 0.1667, 0.1321], ["C", 0.8333, 0.5, 0.1321], ["C", 0.0, 0.8333, 0.1321], ["C", 0.0, 0.3333, 0.1321], ["Si", 0.1667, 0.6667, 0.1762], ["Si", 0.3333, 0.0, 0.1762], ["Si", 0.1667, 0.1667, 0.1762], ["Si", 0.3333, 0.5, 0.1762], ["Si", 0.5, 0.8333, 0.1762], ["Si", 0.5, 0.3333, 0.1762], ["Si", 0.6667, 0.6667, 0.1762], ["Si", 0.8333, 0.0, 0.1762], ["Si", 0.6667, 0.1667, 0.1762], ["Si", 0.8333, 0.5, 0.1762], ["Si", 0.0, 0.8333, 0.1762], ["Si", 0.0, 0.3333, 0.1762], ["C", 1.0, 0.5, 0.1907], ["C", 0.1667, 0.8333, 0.1907], ["C", 0.0, 0.0, 0.1907], ["C", 0.1667, 0.3333, 0.1907], ["C", 0.3333, 0.6667, 0.1907], ["C", 0.3333, 0.1667, 0.1907], ["C", 0.5, 0.5, 0.1907], ["C", 0.6667, 0.8333, 0.1907], ["C", 0.5, 1.0, 0.1907], ["C", 0.6667, 0.3333, 0.1907], ["C", 0.8333, 0.6667, 0.1907], ["C", 0.8333, 0.1667, 0.1907], ["Si", 1.0, 0.5, 0.2349], ["Si", 0.1667, 0.8333, 0.2349], ["Si", 0.0, 0.0, 0.2349], ["Si", 0.1667, 0.3333, 0.2349], ["Si", 0.3333, 0.6667, 0.2349], ["Si", 0.3333, 0.1667, 0.2349], ["Si", 0.5, 0.5, 0.2349], ["Si", 0.6667, 0.8333, 0.2349], ["Si", 0.5, 1.0, 0.2349], ["Si", 0.6667, 0.3333, 0.2349], ["Si", 0.8333, 0.6667, 0.2349], ["Si", 0.8333, 0.1667, 0.2349], ["C", 0.1667, 0.6667, 0.2496], ["C", 0.3333, 0.0, 0.2496], ["C", 0.1667, 0.1667, 0.2496], ["C", 0.3333, 0.5, 0.2496], ["C", 0.5, 0.8333, 0.2496], ["C", 0.5, 0.3333, 0.2496], ["C", 0.6667, 0.6667, 0.2496], ["C", 0.8333, 0.0, 0.2496], ["C", 0.6667, 0.1667, 0.2496], ["C", 0.8333, 0.5, 0.2496], ["C", 0.0, 0.8333, 0.2496], ["C", 0.0, 0.3333, 0.2496], ["H", 0.1667, 0.6667, 0.2745], ["H", 0.3333, 0.0, 0.2745], ["H", 0.1667, 0.1667, 0.2745], ["H", 0.3333, 0.5, 0.2745], ["H", 0.5, 0.8333, 0.2745], ["H", 0.5, 0.3333, 0.2745], ["H", 0.6667, 0.6667, 0.2745], ["H", 0.8333, 0.0, 0.2745], ["H", 0.6667, 0.1667, 0.2745], ["H", 0.8333, 0.5, 0.2745], ["H", 0.0, 0.8333, 0.2745], ["H", 0.0, 0.3333, 0.2745], ["Ti", 0.7475, 0.7213, 0.8337], ["O", 0.8203, 0.68, 0.6779], ["O", 0.8421, 0.1779, 0.9607], ["Ti", 0.6612, 0.0208, 0.9382], ["O", 0.2593, 0.0159, 0.8437], ["Ti", 0.007, 0.468, 0.8084], ["O", 0.5769, 0.857, 0.9124], ["O", 0.1727, 0.8242, 0.9619], ["O", 0.7628, 0.6638, 0.9054], ["Ti", 0.1242, 0.4498, 0.7076], ["O", 0.7657, 0.4997, 0.7585], ["O", 0.4045, 0.0346, 0.7932], ["O", 0.2466, 0.2161, 0.7948], ["O", 0.9194, 0.3775, 0.7726], ["O", 0.4519, 0.8273, 0.7381], ["O", 0.0121, 0.7154, 0.9098], ["O", 0.6377, 0.6376, 0.7347], ["O", 0.296, 0.8145, 0.902], ["O", 0.7978, 0.9323, 0.8384], ["O", 0.9981, 0.2876, 0.7276], ["O", 0.0498, 0.3042, 0.8266], ["Ti", 0.8495, 0.1019, 0.8148], ["O", 0.1943, 0.6388, 0.7319], ["O", 0.5615, 0.6862, 0.8429], ["Ti", 0.731, 0.2776, 0.8653], ["O", 0.158, 0.3301, 0.962], ["O", 0.7954, 0.1467, 0.854], ["O", 0.017, 0.4879, 0.6779], ["O", 0.3415, 0.6775, 0.9612], ["O", 0.4688, 0.3179, 0.7295], ["Ti", 0.7595, 0.7737, 0.7067], ["Ti", 0.289, 0.1582, 0.9175], ["Ti", 0.401, 0.4279, 0.8795], ["N", 0.3086, 0.4744, 0.7286], ["Ti", 0.7259, 0.2911, 0.7806], ["O", 0.3222, 0.1718, 0.9601], ["Ti", 0.125, 0.9428, 0.7076], ["O", 0.4644, 0.7902, 0.794], ["O", 0.1519, 0.522, 0.9104], ["Ta", 0.0261, 0.3615, 0.9385], ["N", 0.9864, 0.4976, 0.8569], ["Ta", 0.3497, 0.6226, 0.7604], ["O", 0.1118, 0.9935, 0.9119], ["Ta", 0.9266, 0.8499, 0.9258], ["O", 0.3248, 0.6816, 0.6772], ["O", 0.9741, 0.8025, 0.7314], ["Ti", 0.1076, 0.0721, 0.772], ["O", 0.1388, 0.1124, 0.7286], ["Ti", 0.3352, 0.3518, 0.7024], ["N", 0.2125, 0.5345, 0.7935], ["Ti", 0.4952, 0.6851, 0.9378], ["O", 0.5198, 0.0142, 0.9622], ["Ti", 0.1248, 0.8374, 0.8258], ["O", 0.0829, 0.9014, 0.7879], ["N", 0.1597, 0.318, 0.6793], ["O", 0.788, 0.3475, 0.8211], ["O", 0.3905, 0.0869, 0.9003], ["Ti", 0.4118, 0.725, 0.8344], ["Ti", 0.0868, 0.4127, 0.8709], ["O", 0.5149, 0.9023, 0.8566], ["Ti", 0.9073, 0.6888, 0.7694], ["O", 0.3991, 0.3535, 0.8384], ["O", 0.8366, 0.681, 0.9604], ["Ti", 0.7096, 0.966, 0.8763], ["Ti", 0.4197, 0.1951, 0.8198], ["O", 0.4764, 0.4792, 0.6761], ["O", 0.3316, 0.1629, 0.6786], ["O", 0.9634, 0.7836, 0.8487], ["O", 0.4961, 0.3731, 0.908], ["O", 0.6786, 0.1134, 0.9018], ["Ti", 0.5168, 0.9834, 0.7727], ["O", 0.1626, 0.8288, 0.6773], ["N", 0.0095, 0.5102, 0.9595], ["O", 0.7256, 0.5534, 0.8482], ["O", 0.9642, 0.2703, 0.8991], ["N", 0.6965, 0.0948, 0.7912], ["O", 0.9717, 0.9721, 0.9625], ["O", 0.8423, 0.1444, 0.6763], ["O", 0.5551, 0.3223, 0.7903], ["O", 0.2349, 0.2833, 0.8931], ["Ti", 0.1557, 0.6994, 0.9299], ["O", 0.0164, 0.6474, 0.7975], ["Ti", 0.8784, 0.5923, 0.8761], ["O", 0.2862, 0.5109, 0.8512], ["O", 0.9538, 0.0775, 0.7835], ["Ti", 0.3699, 0.9498, 0.8714], ["O", 0.8379, 0.9419, 0.9031], ["O", 0.542, 0.1886, 0.8497], ["O", 0.6632, 0.8501, 0.9632], ["O", 0.4325, 0.5851, 0.9037], ["Ti", 0.3182, 0.8056, 0.7073], ["Ti", 0.2656, 0.3957, 0.8127], ["O", 0.8341, 0.9577, 0.7239], ["O", 0.7805, 0.7165, 0.7923], ["O", 0.6331, 0.2927, 0.679], ["Ti", 0.4992, 0.1637, 0.7065], ["O", 0.6584, 0.8108, 0.6769], ["O", 0.4365, 0.5095, 0.7826], ["O", 0.5218, 0.5422, 0.9608], ["O", 0.5883, 0.1496, 0.7418], ["N", 0.7644, 0.4142, 0.898], ["O", 0.6674, 0.3615, 0.9612], ["Ti", 0.676, 0.4775, 0.9275], ["O", 0.2967, 0.968, 0.7245], ["Ti", 0.5687, 0.4662, 0.7582], ["Ti", 0.9604, 0.1271, 0.7051], ["O", 0.4766, 0.9939, 0.6797], ["O", 0.0104, 0.9919, 0.6768], ["O", 0.2533, 0.7754, 0.8405]]}, "structure_after_r2scan": {"lattice_angstrom": [[9.228, 5.328, 0.0], [-9.228, 5.328, 0.0], [0.0, 0.0, 42.88]], "sites_fractional": [["Si", 0.0011, 0.4954, 0.6404], ["Si", 0.1648, 0.8289, 0.6385], ["Si", 0.0019, 0.9966, 0.6381], ["Si", 0.1638, 0.3291, 0.6392], ["Si", 0.3319, 0.6667, 0.6387], ["Si", 0.3322, 0.1632, 0.6395], ["Si", 0.4957, 0.4948, 0.6385], ["Si", 0.6639, 0.8277, 0.6388], ["Si", 0.4978, 0.997, 0.6405], ["Si", 0.6622, 0.3259, 0.6409], ["Si", 0.8294, 0.6658, 0.6407], ["Si", 0.834, 0.1606, 0.6389], ["C", 0.1644, 0.6635, 0.6243], ["C", 0.3323, 0.9972, 0.6248], ["C", 0.1672, 0.1645, 0.6243], ["C", 0.3305, 0.4986, 0.6247], ["C", 0.4995, 0.8327, 0.625], ["C", 0.4988, 0.3291, 0.6247], ["C", 0.6631, 0.6616, 0.6243], ["C", 0.8329, 0.9941, 0.6243], ["C", 0.666, 0.1623, 0.6257], ["C", 0.8313, 0.4967, 0.6277], ["C", 0.9985, 0.8288, 0.6246], ["C", 0.998, 0.3294, 0.6243], ["Si", 0.166, 0.6659, 0.5804], ["Si", 0.3333, 0.9997, 0.5806], ["Si", 0.167, 0.1665, 0.5804], ["Si", 0.3325, 0.4999, 0.5806], ["Si", 0.5, 0.8336, 0.5806], ["Si", 0.4999, 0.3324, 0.5806], ["Si", 0.6661, 0.6656, 0.5805], ["Si", 0.8333, 0.9988, 0.5804], ["Si", 0.6663, 0.1657, 0.581], ["Si", 0.8327, 0.4993, 0.5817], ["Si", 0.9995, 0.8323, 0.5805], ["Si", 0.9998, 0.3328, 0.5805], ["C", 0.1667, 0.5, 0.5658], ["C", 0.3333, 0.8333, 0.5658], ["C", 0.1667, 1.0, 0.5658], ["C", 0.3333, 0.3333, 0.5658], ["C", 0.5, 0.6667, 0.5658], ["C", 0.5, 0.1667, 0.5658], ["C", 0.6667, 0.5, 0.5658], ["C", 0.8333, 0.8333, 0.5658], ["C", 0.6667, 1.0, 0.5658], ["C", 0.8333, 0.3333, 0.5658], ["C", 0.0, 0.6667, 0.5658], ["C", 0.0, 0.1667, 0.5658], ["Si", 0.1667, 0.5, 0.5216], ["Si", 0.3333, 0.8333, 0.5216], ["Si", 0.1667, 1.0, 0.5216], ["Si", 0.3333, 0.3333, 0.5216], ["Si", 0.5, 0.6667, 0.5216], ["Si", 0.5, 0.1667, 0.5216], ["Si", 0.6667, 0.5, 0.5216], ["Si", 0.8333, 0.8333, 0.5216], ["Si", 0.6667, 1.0, 0.5216], ["Si", 0.8333, 0.3333, 0.5216], ["Si", 0.0, 0.6667, 0.5216], ["Si", 0.0, 0.1667, 0.5216], ["C", 0.1667, 0.6667, 0.5069], ["C", 0.3333, 0.0, 0.5069], ["C", 0.1667, 0.1667, 0.5069], ["C", 0.3333, 0.5, 0.5069], ["C", 0.5, 0.8333, 0.5069], ["C", 0.5, 0.3333, 0.5069], ["C", 0.6667, 0.6667, 0.5069], ["C", 0.8333, 0.0, 0.5069], ["C", 0.6667, 0.1667, 0.5069], ["C", 0.8333, 0.5, 0.5069], ["C", 0.0, 0.8333, 0.5069], ["C", 0.0, 0.3333, 0.5069], ["Si", 0.1667, 0.6667, 0.4629], ["Si", 0.3333, 0.0, 0.4629], ["Si", 0.1667, 0.1667, 0.4629], ["Si", 0.3333, 0.5, 0.4629], ["Si", 0.5, 0.8333, 0.4629], ["Si", 0.5, 0.3333, 0.4629], ["Si", 0.6667, 0.6667, 0.4629], ["Si", 0.8333, 0.0, 0.4629], ["Si", 0.6667, 0.1667, 0.4629], ["Si", 0.8333, 0.5, 0.4629], ["Si", 0.0, 0.8333, 0.4629], ["Si", 0.0, 0.3333, 0.4629], ["C", 1.0, 0.5, 0.4484], ["C", 0.1667, 0.8333, 0.4484], ["C", 0.0, 0.0, 0.4484], ["C", 0.1667, 0.3333, 0.4484], ["C", 0.3333, 0.6667, 0.4484], ["C", 0.3333, 0.1667, 0.4484], ["C", 0.5, 0.5, 0.4484], ["C", 0.6667, 0.8333, 0.4484], ["C", 0.5, 1.0, 0.4484], ["C", 0.6667, 0.3333, 0.4484], ["C", 0.8333, 0.6667, 0.4484], ["C", 0.8333, 0.1667, 0.4484], ["Si", 1.0, 0.5, 0.4042], ["Si", 0.1667, 0.8333, 0.4042], ["Si", 0.0, 0.0, 0.4042], ["Si", 0.1667, 0.3333, 0.4042], ["Si", 0.3333, 0.6667, 0.4042], ["Si", 0.3333, 0.1667, 0.4042], ["Si", 0.5, 0.5, 0.4042], ["Si", 0.6667, 0.8333, 0.4042], ["Si", 0.5, 1.0, 0.4042], ["Si", 0.6667, 0.3333, 0.4042], ["Si", 0.8333, 0.6667, 0.4042], ["Si", 0.8333, 0.1667, 0.4042], ["C", 0.1667, 0.6667, 0.3895], ["C", 0.3333, 0.0, 0.3895], ["C", 0.1667, 0.1667, 0.3895], ["C", 0.3333, 0.5, 0.3895], ["C", 0.5, 0.8333, 0.3895], ["C", 0.5, 0.3333, 0.3895], ["C", 0.6667, 0.6667, 0.3895], ["C", 0.8333, 0.0, 0.3895], ["C", 0.6667, 0.1667, 0.3895], ["C", 0.8333, 0.5, 0.3895], ["C", 0.0, 0.8333, 0.3895], ["C", 0.0, 0.3333, 0.3895], ["H", 0.1667, 0.6667, 0.3646], ["H", 0.3333, 0.0, 0.3646], ["H", 0.1667, 0.1667, 0.3646], ["H", 0.3333, 0.5, 0.3646], ["H", 0.5, 0.8333, 0.3646], ["H", 0.5, 0.3333, 0.3646], ["H", 0.6667, 0.6667, 0.3646], ["H", 0.8333, 0.0, 0.3646], ["H", 0.6667, 0.1667, 0.3646], ["H", 0.8333, 0.5, 0.3646], ["H", 0.0, 0.8333, 0.3646], ["H", 0.0, 0.3333, 0.3646], ["Si", 0.0009, 0.5049, 0.9996], ["Si", 0.1683, 0.8343, 0.9998], ["Si", 0.9959, 0.9962, 0.9996], ["Si", 0.166, 0.3339, 0.0002], ["Si", 0.3339, 0.6706, 0.0002], ["Si", 0.3323, 0.1701, 0.9985], ["Si", 0.5039, 0.5089, 0.9991], ["Si", 0.6677, 0.8379, 0.0016], ["Si", 0.5015, 0.0035, 0.0007], ["Si", 0.6678, 0.3406, 0.9987], ["Si", 0.8355, 0.6709, 0.9989], ["Si", 0.8354, 0.1712, 0.0], ["C", 0.1681, 0.6689, 0.0148], ["C", 0.3343, 0.0038, 0.0136], ["C", 0.1642, 0.1662, 0.0136], ["C", 0.3335, 0.5021, 0.0137], ["C", 0.4996, 0.8358, 0.0154], ["C", 0.4994, 0.3378, 0.0132], ["C", 0.6699, 0.6715, 0.0148], ["C", 0.8343, 0.0045, 0.0147], ["C", 0.6685, 0.1722, 0.0138], ["C", 0.8343, 0.5041, 0.0141], ["C", 0.0019, 0.8344, 0.0145], ["C", 0.0006, 0.3366, 0.0145], ["Si", 0.1668, 0.6668, 0.0587], ["Si", 0.3333, 0.0007, 0.0582], ["Si", 0.166, 0.1662, 0.0582], ["Si", 0.3334, 0.5002, 0.0583], ["Si", 0.4995, 0.8334, 0.059], ["Si", 0.4998, 0.3342, 0.0579], ["Si", 0.6675, 0.6672, 0.0586], ["Si", 0.8337, 0.001, 0.0588], ["Si", 0.6672, 0.168, 0.0583], ["Si", 0.8335, 0.5009, 0.0583], ["Si", 0.0002, 0.8331, 0.0585], ["Si", 0.9997, 0.3337, 0.0586], ["C", 0.1667, 0.5, 0.0733], ["C", 0.3333, 0.8333, 0.0733], ["C", 0.1667, 1.0, 0.0733], ["C", 0.3333, 0.3333, 0.0733], ["C", 0.5, 0.6667, 0.0733], ["C", 0.5, 0.1667, 0.0733], ["C", 0.6667, 0.5, 0.0733], ["C", 0.8333, 0.8333, 0.0733], ["C", 0.6667, 1.0, 0.0733], ["C", 0.8333, 0.3333, 0.0733], ["C", 0.0, 0.6667, 0.0733], ["C", 0.0, 0.1667, 0.0733], ["Si", 0.1667, 0.5, 0.1174], ["Si", 0.3333, 0.8333, 0.1174], ["Si", 0.1667, 1.0, 0.1174], ["Si", 0.3333, 0.3333, 0.1174], ["Si", 0.5, 0.6667, 0.1174], ["Si", 0.5, 0.1667, 0.1174], ["Si", 0.6667, 0.5, 0.1174], ["Si", 0.8333, 0.8333, 0.1174], ["Si", 0.6667, 1.0, 0.1174], ["Si", 0.8333, 0.3333, 0.1174], ["Si", 0.0, 0.6667, 0.1174], ["Si", 0.0, 0.1667, 0.1174], ["C", 0.1667, 0.6667, 0.1321], ["C", 0.3333, 0.0, 0.1321], ["C", 0.1667, 0.1667, 0.1321], ["C", 0.3333, 0.5, 0.1321], ["C", 0.5, 0.8333, 0.1321], ["C", 0.5, 0.3333, 0.1321], ["C", 0.6667, 0.6667, 0.1321], ["C", 0.8333, 0.0, 0.1321], ["C", 0.6667, 0.1667, 0.1321], ["C", 0.8333, 0.5, 0.1321], ["C", 0.0, 0.8333, 0.1321], ["C", 0.0, 0.3333, 0.1321], ["Si", 0.1667, 0.6667, 0.1762], ["Si", 0.3333, 0.0, 0.1762], ["Si", 0.1667, 0.1667, 0.1762], ["Si", 0.3333, 0.5, 0.1762], ["Si", 0.5, 0.8333, 0.1762], ["Si", 0.5, 0.3333, 0.1762], ["Si", 0.6667, 0.6667, 0.1762], ["Si", 0.8333, 0.0, 0.1762], ["Si", 0.6667, 0.1667, 0.1762], ["Si", 0.8333, 0.5, 0.1762], ["Si", 0.0, 0.8333, 0.1762], ["Si", 0.0, 0.3333, 0.1762], ["C", 1.0, 0.5, 0.1907], ["C", 0.1667, 0.8333, 0.1907], ["C", 0.0, 0.0, 0.1907], ["C", 0.1667, 0.3333, 0.1907], ["C", 0.3333, 0.6667, 0.1907], ["C", 0.3333, 0.1667, 0.1907], ["C", 0.5, 0.5, 0.1907], ["C", 0.6667, 0.8333, 0.1907], ["C", 0.5, 1.0, 0.1907], ["C", 0.6667, 0.3333, 0.1907], ["C", 0.8333, 0.6667, 0.1907], ["C", 0.8333, 0.1667, 0.1907], ["Si", 1.0, 0.5, 0.2349], ["Si", 0.1667, 0.8333, 0.2349], ["Si", 0.0, 0.0, 0.2349], ["Si", 0.1667, 0.3333, 0.2349], ["Si", 0.3333, 0.6667, 0.2349], ["Si", 0.3333, 0.1667, 0.2349], ["Si", 0.5, 0.5, 0.2349], ["Si", 0.6667, 0.8333, 0.2349], ["Si", 0.5, 1.0, 0.2349], ["Si", 0.6667, 0.3333, 0.2349], ["Si", 0.8333, 0.6667, 0.2349], ["Si", 0.8333, 0.1667, 0.2349], ["C", 0.1667, 0.6667, 0.2496], ["C", 0.3333, 0.0, 0.2496], ["C", 0.1667, 0.1667, 0.2496], ["C", 0.3333, 0.5, 0.2496], ["C", 0.5, 0.8333, 0.2496], ["C", 0.5, 0.3333, 0.2496], ["C", 0.6667, 0.6667, 0.2496], ["C", 0.8333, 0.0, 0.2496], ["C", 0.6667, 0.1667, 0.2496], ["C", 0.8333, 0.5, 0.2496], ["C", 0.0, 0.8333, 0.2496], ["C", 0.0, 0.3333, 0.2496], ["H", 0.1667, 0.6667, 0.2745], ["H", 0.3333, 0.0, 0.2745], ["H", 0.1667, 0.1667, 0.2745], ["H", 0.3333, 0.5, 0.2745], ["H", 0.5, 0.8333, 0.2745], ["H", 0.5, 0.3333, 0.2745], ["H", 0.6667, 0.6667, 0.2745], ["H", 0.8333, 0.0, 0.2745], ["H", 0.6667, 0.1667, 0.2745], ["H", 0.8333, 0.5, 0.2745], ["H", 0.0, 0.8333, 0.2745], ["H", 0.0, 0.3333, 0.2745], ["Ti", 0.7854, 0.7465, 0.8303], ["O", 0.8225, 0.6859, 0.6783], ["O", 0.841, 0.1758, 0.9601], ["Ti", 0.6585, 0.0207, 0.938], ["O", 0.2752, 0.0242, 0.8431], ["Ti", 0.0244, 0.4781, 0.807], ["O", 0.5865, 0.8621, 0.9116], ["O", 0.1699, 0.822, 0.9617], ["O", 0.7703, 0.655, 0.9047], ["Ti", 0.129, 0.4545, 0.7074], ["O", 0.7777, 0.521, 0.7551], ["O", 0.4233, 0.044, 0.7932], ["O", 0.27, 0.2303, 0.7942], ["O", 0.9238, 0.3959, 0.7713], ["O", 0.4623, 0.8318, 0.7375], ["O", 0.0196, 0.716, 0.9091], ["O", 0.6304, 0.6429, 0.7339], ["O", 0.3011, 0.8203, 0.9017], ["O", 0.8451, 0.9514, 0.8343], ["O", 0.0022, 0.2936, 0.7275], ["O", 0.0711, 0.3198, 0.8296], ["Ti", 0.8676, 0.1276, 0.8169], ["O", 0.2058, 0.645, 0.732], ["O", 0.6116, 0.7384, 0.8482], ["Ti", 0.734, 0.2512, 0.8723], ["O", 0.1521, 0.3277, 0.9614], ["O", 0.7839, 0.1097, 0.8577], ["O", 0.0218, 0.491, 0.678], ["O", 0.3419, 0.6786, 0.961], ["O", 0.4792, 0.3225, 0.7298], ["Ti", 0.7584, 0.7787, 0.706], ["Ti", 0.2875, 0.1599, 0.9186], ["Ti", 0.4089, 0.4294, 0.8808], ["N", 0.3139, 0.4747, 0.7287], ["Ti", 0.7367, 0.2848, 0.7825], ["O", 0.3239, 0.1728, 0.9606], ["Ti", 0.141, 0.9577, 0.7065], ["O", 0.4731, 0.7925, 0.7944], ["O", 0.1643, 0.5262, 0.9112], ["Ta", 0.0255, 0.3655, 0.9372], ["N", 0.0182, 0.5296, 0.854], ["Ta", 0.3607, 0.6261, 0.7591], ["O", 0.1171, 0.9941, 0.9128], ["Ta", 0.933, 0.8424, 0.926], ["O", 0.3286, 0.6828, 0.6771], ["O", 0.9958, 0.8155, 0.7304], ["Ti", 0.1212, 0.0919, 0.7717], ["O", 0.1528, 0.1275, 0.728], ["Ti", 0.3358, 0.3494, 0.7025], ["N", 0.2192, 0.5307, 0.7916], ["Ti", 0.4985, 0.6869, 0.9384], ["O", 0.5151, 0.0049, 0.9624], ["Ti", 0.1401, 0.8495, 0.8235], ["O", 0.0981, 0.9208, 0.7878], ["N", 0.1622, 0.3196, 0.6796], ["O", 0.8207, 0.3175, 0.8228], ["O", 0.3934, 0.0951, 0.9003], ["Ti", 0.4179, 0.7388, 0.8349], ["Ti", 0.1015, 0.4327, 0.8695], ["O", 0.5194, 0.9092, 0.8577], ["Ti", 0.926, 0.6994, 0.7669], ["O", 0.4123, 0.358, 0.8399], ["O", 0.8359, 0.6754, 0.9603], ["Ti", 0.7059, 0.9174, 0.8713], ["Ti", 0.4413, 0.2041, 0.8203], ["O", 0.4767, 0.4766, 0.6763], ["O", 0.3316, 0.1605, 0.6788], ["O", 0.9827, 0.7968, 0.8473], ["O", 0.5062, 0.3755, 0.908], ["O", 0.6599, 0.131, 0.9062], ["Ti", 0.529, 0.9851, 0.772], ["O", 0.1704, 0.8326, 0.6774], ["N", 0.0083, 0.5069, 0.9593], ["O", 0.7473, 0.5696, 0.8446], ["O", 0.9507, 0.294, 0.8955], ["N", 0.7107, 0.0906, 0.7897], ["O", 0.9698, 0.9667, 0.9621], ["O", 0.8454, 0.1469, 0.6765], ["O", 0.5828, 0.3324, 0.7917], ["O", 0.2396, 0.2887, 0.8951], ["Ti", 0.1647, 0.7028, 0.9295], ["O", 0.0346, 0.6612, 0.7957], ["Ti", 0.8867, 0.5945, 0.8736], ["O", 0.3145, 0.5314, 0.8501], ["O", 0.9812, 0.1172, 0.7842], ["Ti", 0.3799, 0.9632, 0.8719], ["O", 0.8416, 0.9201, 0.9007], ["O", 0.5564, 0.1893, 0.8503], ["O", 0.6616, 0.8475, 0.9633], ["O", 0.4477, 0.5919, 0.9032], ["Ti", 0.3275, 0.8116, 0.7064], ["Ti", 0.2858, 0.4048, 0.8122], ["O", 0.8453, 0.9611, 0.7241], ["O", 0.7995, 0.7342, 0.7889], ["O", 0.6368, 0.2949, 0.679], ["Ti", 0.5074, 0.1661, 0.707], ["O", 0.6585, 0.8167, 0.6769], ["O", 0.4514, 0.519, 0.7836], ["O", 0.5169, 0.5423, 0.9611], ["O", 0.6007, 0.1535, 0.7417], ["N", 0.7804, 0.4203, 0.8963], ["O", 0.6702, 0.3584, 0.9609], ["Ti", 0.688, 0.4755, 0.9267], ["O", 0.311, 0.9775, 0.7241], ["Ti", 0.5831, 0.4762, 0.7568], ["Ti", 0.9661, 0.1338, 0.7049], ["O", 0.4826, 0.9952, 0.6796], ["O", 0.0166, 0.9978, 0.6767], ["O", 0.2703, 0.785, 0.8383]]}, "definitions": "The barrier for holes is the channel's valence edge less the insulator's, and that for electrons is the insulator's conduction edge less the channel's. By our own rule, the glass's valence edge passes over one filled level for every 20 anions, which in oxides usually puts it 0.2 to 0.7 eV under the highest, and with nitrogen can put it further. Its conduction edge passes over up to as many empty levels that are spread over fewer than ten atoms.", "run_times": ["r²SCAN and HSE06 on the channel's crystal (8 atoms): 8 s on 16 vCPUs (Intel Xeon).", "melt, quench and vibrations of the glass with PET-MAD, 6 runs (106 atoms): 1,967 to 2,781 s each on 4 vCPUs (AMD EPYC).", "r²SCAN relaxation of the glass in the DFT code, 6 runs (106 atoms): 292 to 1,946 s each on 16 vCPUs (AMD EPYC, Intel Xeon).", "levels of the glass in the DFT code, once with HSE06 and twice with dielectric-dependent PBE0, 6 runs (106 atoms): 282 to 633 s each on 16 vCPUs (AMD EPYC, Intel Xeon).", "melt and quench of the insulator on the channel with PET-MAD, 10 runs (277 atoms): 1,419 to 4,903 s each on 16 vCPUs (AMD EPYC).", "r²SCAN relaxation of the stack in the DFT code, 10 runs (373 atoms): 224 to 1,053 s each on 16 vCPUs (AMD EPYC, Intel Xeon)."]}